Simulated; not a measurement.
{"formula": "La2RuAgZn", "space_group": "P2_1/m", "property": "Mössbauer parameters", "of": {"nucleus": "99Ru"}, "method": {"name": "r²SCAN", "program": "dft", "known_error": "In our tests its isomer shifts missed 11 measured ones by 0.06 mm/s on average, of a range of 1.9."}, "notes": ["The parameters are for atoms at rest. Velocities are for the γ ray of 89.4 keV. The coupling is eQVzz, for the excited level's tabulated quadrupole moment Q of +231 mb (Stone, IAEA, INDC(NDS)-0833, 2021).", "The isomer shift is against Ru metal, from the density at the nucleus by a straight line that is fitted to the measured shifts of 11 sites. Four of those are complex ions, which we calculated in salts of our own choice. We haven't compared this nucleus's calculated couplings with measured ones."], "values": {"sites": {"Ru": {"isomer_shift_mm_per_s": 0.06, "quadrupole_coupling_mm_per_s": -1.19, "Vzz_1e21_V_per_m2": -15.4, "asymmetry": 0.19, "Vzz_axis": "towards a neighbouring Zn"}}}, "structure": {"cell": {"a": 7.668, "b": 4.212, "c": 7.896, "beta": 107.74}, "sites": [["La", "2e", 0.1262, 0.25, 0.3475], ["La", "2e", 0.2719, 0.25, 0.9601], ["Ru", "2e", 0.8642, 0.25, 0.891], ["Ag", "2e", 0.6612, 0.25, 0.3413], ["Zn", "2e", 0.5512, 0.25, 0.6559]], "relaxed_in": "r²SCAN", "starting_structure": "a calculated one from the Alexandria database"}, "ground_state": {"method": "r²SCAN", "program": "dft", "energy_above_hull_meV_per_atom": 46, "magnetic_order": "none"}, "notes_on_the_results": {"notes": ["By Löwdin's projections, Ru's d orbitals hold 7.56 electrons, and dxy + dx²−y² − (dxz + dyz)/2 − dz² is +0.04, with z along the axis of Vzz. These counts move charge from anions to cations, so they compare only between sites with like neighbours, and to about 0.03 electron. A positive imbalance makes Vzz more positive, but uneven p orbitals, which aren't counted, often outweigh it."]}, "run_times": {"this_property": ["r²SCAN single point with electric field gradients, 2 runs (10 atoms): 34 s (784 k-points) and 69 s (1,620 k-points) on 16 vCPUs (AMD EPYC).", "r²SCAN single point (10 atoms, 384 k-points): 23 s on 16 vCPUs (AMD EPYC).", "Together these used 34 vCPU-minutes."]}}